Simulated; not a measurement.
{"formula": "TaFeCo", "space_group": "Imma", "property": "relaxed structure and formation energy", "method": {"name": "r²SCAN", "program": "dft", "known_error": "On magnetic metals in our tests, it missed measured formation enthalpies by 0.08 eV per atom and volumes by 2% on average. Its competing phases and elements may have used any of our builds. Put on one zero, their energies agreed within 0.13 meV per atom in nine of ten, but about one magnetic run in fifty ended in another state."}, "notes": ["A learned potential took the relaxation's first steps, and DFT finished it. No distortion of lower symmetry was looked for, except any that an order of spins or orbitals brings, so the crystal may be unstable against one.", "The values with spin–orbit coupling rest on a further run, with no atom moved and the spins started along c. All the others leave it out.", "The hull is built from a list of measured and predicted phases of these elements, in the same method. Most of those were relaxed by a learned potential and then loosely by DFT, which in a few left the potential's cell as it was.", "In our tests the cohesive energies of 22 transition metals missed by 0.4 eV per atom on average, and a compound carries its elements' errors in proportion.", "The states at the Fermi level are averaged over about 0.1 eV.", "The formation energy is relative to bcc Ta, ferromagnetic bcc Fe and ferromagnetic fcc Co (lower in r²SCAN than its usual form).", "Our list of phases has no other structure of this formula, so none was compared.", "r²SCAN puts the magnetic metals Cr, Fe and Co too low in energy beside many of their compounds, so one that has been made can seem unstable, most of all where that element is among its competing phases. In our tests, the formation energies of CoSb, Co₂P, Zr₂Co, HfCo₂, FeGe, FeSi and Cr₃Si lay about 0.1 to 0.2 eV per atom above measured ones, but those of Pt's alloys with Cr or Fe (CrPt₃, FePt, FePt₃ and Fe₃Pt) lay about as far below.", "r²SCAN can give a metal moments that are too large, or that the real one lacks, and can choose the wrong order."], "caution": "Some of these results are doubtful; see the notes after them.", "structure": {"cell": {"a": 4.754, "b": 4.941, "c": 6.674}, "sites": [["Ta", "4e", 0, 0.25, 0.6198], ["Fe", "4c", 0.25, 0.25, 0.25], ["Co", "4a", 0, 0, 0]], "relaxed_in": "r²SCAN", "before_relaxation": {"source": "a calculated one from the Alexandria database", "space_group": "Imma", "cell": {"a": 4.736, "b": 4.836, "c": 6.761}, "sites": [["Ta", "4e", 0, 0.25, 0.6223], ["Fe", "4c", 0.25, 0.25, 0.25], ["Co", "4a", 0, 0, 0]]}}, "values": {"formation_energy_eV_per_atom": -0.092, "energy_above_hull_meV_per_atom": 87, "cohesive_energy_eV_per_atom": 5.87, "band_gap_eV": 0.0, "states_at_fermi_level_per_eV_per_atom": 1.13, "unenhanced_sommerfeld_coefficient_mJ_per_K2_per_mol_of_atoms": 2.67, "density_g_per_cm3": 12.53, "volume_Å3_per_atom": 13.06, "magnetic_order": "ferromagnetic", "kind_of_order_is_decided_in_this_method": false, "net_moment_μB_per_formula_unit": 3.14, "formation_energy_with_spin_orbit_eV_per_atom": -0.099, "band_gap_with_spin_orbit_eV": 0.0, "states_at_fermi_level_with_spin_orbit_per_eV_per_atom": 1.09, "dimensions_of_bonding": 3, "is_polar": false, "nearest_neighbours_Å": {"Fe–Fe": 2.38, "Fe–Co": 2.39, "Ta–Fe": 2.74}, "neighbours": {"Ta": "6 Fe (2 at 2.74 and 4 at 2.88 Å), 6 Co (4 at 2.80 and 2 at 2.82 Å) and 4 Ta at 2.94 Å", "Fe": "2 Fe at 2.38 Å, 4 Co at 2.39 Å and 6 Ta (2 at 2.74 and 4 at 2.88 Å) [icosahedron]", "Co": "4 Fe at 2.39 Å, 2 Co at 2.47 Å and 6 Ta (4 at 2.80 and 2 at 2.82 Å) [icosahedron]"}, "lowest_mixture_of_other_formulas": [{"formula": "Fe9Co7", "space_group": "Pm-3m", "share_of_atoms": 0.456, "formation_energy_eV_per_atom": -0.205, "structure_is_from": "the Materials Project"}, {"formula": "Ta2Co", "space_group": "I4/mcm", "share_of_atoms": 0.401, "formation_energy_eV_per_atom": -0.18, "structure_is_from": "the Materials Project"}, {"formula": "Ta6Fe7", "space_group": "R-3m", "share_of_atoms": 0.142, "formation_energy_eV_per_atom": -0.094, "structure_is_from": "the Materials Project"}], "energy_above_that_mixture_meV_per_atom": 87}, "notes_on_the_results": {"notes": ["The relaxed crystal is itself among the listed phases, one from Alexandria.", "The magnetic order is undecided, since the lowest states are too close to rank with confidence."]}, "run_times": {"relaxation_and_ground_state": ["The learned potential PET-OMat, first guess at the structure, which DFT may not use (6 atoms): 9 s on 4 vCPUs (AMD EPYC).", "r²SCAN single point, 13 runs: from 8 s (6 atoms, 8×8×8 k-mesh, light settings) to 64 s (12 atoms, 256 k-points, spin-polarised, light settings) on 4 vCPUs (AMD EPYC), summing to 6.4 min.", "r²SCAN single point, 8 runs (spin-polarised): from 11 s (6 atoms, 8×8×8 k-mesh, light settings) to 33 s (12 atoms, 576 k-points) on 16 vCPUs, summing to 2.5 min.", "r²SCAN relaxation, 3 runs (spin-polarised): from 12 s (6 atoms, 8×8×8 k-mesh, 6 steps) to 39 s (12 atoms, 256 k-points, 7 steps) on 16 vCPUs (AMD EPYC), summing to 68 s.", "r²SCAN single point with band energies (6 atoms, 1,152 k-points, bands at 433 k-points, spin-polarised): 21 s on 16 vCPUs (AMD EPYC).", "r²SCAN single point with density of states (6 atoms, 6×6×6 k-mesh, 12×12×12 k-mesh for the density of states, spin-polarised): 10 s on 16 vCPUs (AMD EPYC).", "r²SCAN+SOC single point with density of states (6 atoms, 6×6×6 k-mesh, 12×12×12 k-mesh for the density of states): 23 s on 16 vCPUs (AMD EPYC).", "Together these used 1.7 vCPU-hours."]}}